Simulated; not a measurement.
{"formula": "ZnTe6O13", "space_group": "R-3", "property": "band gap", "method": {"name": "HSE06, without phonons or spin–orbit coupling, but for the values that name the coupling", "program": "dft"}, "notes": ["HSE06's band edges were sought on its k-mesh, at points where the ground state's bands lie at or near their edges, and where its own levels pointed to a narrower gap. So a place that symmetry doesn't fix is usually taken from those bands, and is only rough.", "The change that spin–orbit coupling makes to the gap is from HSE06 made self-consistent with it.", "Coordinates of k are in the reciprocal axes of the conventional cell."], "values": {"band_gap_eV": 4.26, "gap_type": "indirect", "valence_top_at": "near k = (0.39, 0.22, 0.47)", "conduction_bottom_at": "zone-boundary point k = (0, 0, 1.5)", "least_direct_gap_eV": 4.33, "least_direct_gap_at": "near k = (0.57, −0.3, 0.57)", "band_gap_with_spin_orbit_eV": 4.2, "least_direct_gap_with_spin_orbit_eV": 4.23}, "structure": {"cell": {"a": 10.197, "c": 19.157}, "sites": [["Zn", "6c", 0, 0, 0.2419], ["Te", "18f", 0.0624, 0.2329, 0.9088], ["Te", "18f", 0.0826, 0.2377, 0.4041], ["O", "6c", 0, 0, 0.4124], ["O", "18f", -0.0009, 0.7478, 0.4476], ["O", "18f", 0.0521, 0.1946, 0.813], ["O", "18f", 0.0548, 0.183, 0.0704], ["O", "18f", 0.0894, 0.8854, 0.3072]], "relaxed_in": "r²SCAN", "starting_structure": "a measured one from the Crystallography Open Database"}, "ground_state": {"method": "r²SCAN", "program": "dft", "energy_above_hull_meV_per_atom": 8, "band_gap_eV": 3.5, "band_gap_with_spin_orbit_eV": 3.44, "magnetic_order": "none"}, "notes_on_the_results": {"on_the_method": {"known_error": "In our tests on crystals other than halides to which it gave 4 to 6 eV, HSE06 missed 14 measured band gaps by 0.4 eV on average, nearly always too narrow, and 28 edges of absorption by as much, either way."}}, "run_times": {"this_property": ["HSE06 single point with band energies, 2 runs (40 atoms): 50 s (9 k-points, bands at 3 k-points) and 92 s (16 k-points, bands at 4 k-points) on 16 vCPUs (AMD EPYC).", "HSE06+SOC single point with band energies (40 atoms, 9 k-points, bands at 3 k-points): 11 min on 8 vCPUs (AMD EPYC).", "Together these used 2.0 vCPU-hours."]}}